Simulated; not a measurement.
{"formula": "AgMg2AlSe4", "space_group": "I-42m", "property": "point defect", "of": {"defect": "N on Se's site"}, "method": {"name": "HSE06 supercell at one k-point, with the atoms held where r²SCAN+rVV10 left them after a search in PBEsol, and corrected for its size", "program": "VASP 6.6.1, with our DFT code for the band gap and the permittivities, and pydefect 0.10.1 for the correction", "known_error": "Only two deep acceptors' levels were checked, which were 0.06 and 0.13 eV deeper than measured; it binds localised holes less deeply than our study in r²SCAN, by up to 2 eV in the widest gaps."}, "notes": ["Charges from +3 to −1 were calculated, in a supercell of 48 atoms whose images lie 11.0 Å apart. There, at one mean-value k-point, away from Γ, VASP relaxed 15 defect structures with PBEsol, and then, with r²SCAN+rVV10, the best at each charge that the defect held. A relaxation stops, often at its first step in the second functional, once it is predicted to gain under 4 meV more in the first or 8 meV in the second, and that gain is counted. One that runs out of steps may have up to 50 meV left. The size correction (after Kumagai and Oba) uses a static permittivity of 7.2 to 7.4 by axis.", "Only the nearest neighbours are listed, so longer bonds may be left out.", "The remaining notes are on the crystal's structure and ground state.", "r²SCAN+rVV10 puts Cu's and Ag's filled d levels too high, so such a compound's gap is typically 0.6 to 1.1 eV too narrow, and can close."], "caution": "Some of these results are doubtful; see the notes after them.", "structure": {"cell": {"a": 5.972, "c": 11.287}, "sites": [["Ag", "2a", 0, 0, 0], ["Mg", "4d", 0, 0.5, 0.25], ["Al", "2b", 0, 0, 0.5], ["Se", "8i", 0.2305, 0.2305, 0.3775]], "relaxed_in": "r²SCAN+rVV10", "starting_structure": "a calculated one from the Alexandria database"}, "values": {"host_band_gap_eV": 2.91, "stable_charges": [0, -1], "further_charges_may_be_stable": true, "transition_levels": [{"charges": "0/-1", "above_valence_band_eV": 0.46, "below_conduction_band_eV": 2.45}]}, "ground_state": {"method": "r²SCAN+rVV10", "program": "our DFT code", "energy_above_hull_meV_per_atom": 10, "magnetic_order": "none"}, "notes_on_the_results": {"notes": ["VASP then ran HSE06 on three of the defect's structures and on the perfect cell, with the atoms held. Those are the states that were stable in r²SCAN or might become so, and the hybrid hasn't tested any other charge. The valence-band top is the perfect cell's highest level, moved by r²SCAN's step from its k-point to the true top, and the gap of 2.9 eV is HSE06's by our DFT code.", "As the Fermi level rises through the gap, the defect's charge goes from 0 to −1. (0/−1) lies 0.46 eV above the valence-band top and 2.45 eV below the conduction-band bottom. No positive state was found to be stable in the gap (but no starting structure put a second hole into the first one's distortion).", "Counting from the valence-band top, the study from r²SCAN+rVV10's energies, in the same gap, has (0/−1) at 0.74 eV. That study's energy at a charge of 0 isn't plain r²SCAN's, whose self-interaction tends to spread a carrier. The trapped hole's energy is taken from its orbital, as calculated in the same structure without that carrier.", "At a charge of −1, it has 1 Al at 1.81 Å, 2 Mg at 2.02 Å and 1 Ag at 2.27 Å, where Se had 1 Al at 2.39 Å, 2 Mg at 2.56 Å and 1 Ag at 2.66 Å. At a charge of 0, with one unpaired electron and 62% of the atoms' spin on one N and one Ag, it has 1 Al at 1.86 Å, 2 Mg at 2.10 Å and 1 Ag at 2.22 Å, where Se had 1 Al at 2.39 Å, 2 Mg at 2.56 Å and 1 Ag at 2.66 Å.", "With self-interaction taken out, the study in r²SCAN traps a hole 0.74 eV from the valence-band top, at a charge of 0. Methods can differ by half an eV or more on such a carrier, even on one structure.", "HSE06 often makes so wide a gap too narrow, by a few tenths of an eV or, in the widest, by over 2 eV, so levels may lie further from one edge or both than is given, and one just inside the true gap may be missed."]}, "run_times": {"this_property": ["Our DFT code, r²SCAN single point, 2 runs (8 atoms): 6 s (75 k-points) and 15 s (200 k-points) on 4 vCPUs (Intel Xeon).", "Our DFT code, r²SCAN single point with band energies, 3 runs (8 atoms): from 6 s (75 k-points, bands at 10 k-points) to 13 s (75 k-points, bands at 50 k-points) on 4 vCPUs (Intel Xeon), summing to 28 s.", "Our DFT code, HSE06 single point with band energies (8 atoms, 75 k-points, bands at 1 k-point): 47 s on 16 vCPUs (AMD EPYC).", "Our DFT code, r²SCAN DFPT Γ-point phonons, permittivity and Born charges with their ground state (8 atoms, 75 k-points, further k-points of its own for the field's response): 67 s on 4 vCPUs (Intel Xeon 6975P-C).", "pydefect, finite-size charge corrections, 23 runs: 2 to 4 s each on 4 vCPUs (AMD EPYC), summing to 75 s.", "Its runs, timed or not, include those on the perfect crystal, and the semilocal search for the defect's structures."]}}